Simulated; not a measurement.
{"formula": "Ca4MgSi2N6", "space_group": "Fddd", "property": "large polarons", "method": {"name": "r²SCAN, by Fröhlich's model and Feynman's solution of it, from the band masses, the Born charges and the vibrations at Γ", "program": "dft", "known_error": "In our tests on six simple semiconductors and halides, the electrons' coupling lay within 20% of the value that follows from measurements in five (listed by Devreese, arXiv:cond-mat/0004497) and was half of it in CuCl (whose measured phonon we took from memory), and holes, edges of d or f bands and compounds of Pb, Bi or Po weren't tested."}, "notes": ["Masses are in electron masses, at the polar phonons' energy from each band edge, and α is the Fröhlich coupling. The model leaves out short-range forces, which can trap a carrier whatever its α.", "Here k is in the reciprocal vectors of the cell that is given.", "The remaining notes are on the crystal's structure and ground state.", "The gap in r²SCAN is typically 20 to 30% too narrow, by our tests."], "values": {"electron_frohlich_coupling": 1.93, "electron_polaron_binding_meV": 98, "electron_polaron_mass_m_e": 0.65, "hole_frohlich_coupling": 4.15, "hole_polaron_binding_meV": 222, "hole_polaron_mass_m_e": null, "mean_longitudinal_polar_phonon_meV": 49}, "structure": {"origin_choice": 2, "cell": {"a": 7.559, "b": 9.624, "c": 19.273}, "sites": [["Ca", "16g", 0.125, 0.125, 0.2876], ["Ca", "16g", 0.125, 0.125, 0.4729], ["Mg", "8a", 0.125, 0.125, 0.125], ["Si", "16e", 0.4682, 0.125, 0.125], ["N", "16f", 0.125, 0.4852, 0.125], ["N", "32h", 0.0884, 0.371, 0.4481]], "relaxed_in": "r²SCAN", "starting_structure": "a guess, made by putting other elements into another crystal's structure, and relaxing or resizing it with learned potentials"}, "ground_state": {"method": "r²SCAN", "program": "dft", "energy_above_hull_meV_per_atom": 0, "magnetic_order": "none"}, "notes_on_the_results": {"notes": ["ε∞ is 4.69 and ε₀ is 24.9, and 1/ε∞ − 1/ε₀, as a mean over directions, is 0.171. The longitudinal polar modes that screen most lie between 18 and 115 meV. One mean stands for them only roughly.", "Electrons, at Γ: the conductivity mass is 0.45, and α uses ⟨√m⟩² = 0.41. Summed over the polar modes, α is 1.93, and with a mean phonon of 49 meV the length √(ħ/2mω) is 13.7 Å. The polaron is bound by 97.8 meV, and its mass is 0.65.", "Holes, at a point near k = (0.47, 0, 0): the conductivity mass is 1.5, and α uses ⟨√m⟩² = 2.0. Summed over the polar modes, α is 4.15, and with a mean phonon of 50 meV the length √(ħ/2mω) is 6.1 Å. The polaron is bound by 222 meV, and its mass is 7.5. With the band's anisotropy, the coupling adds to the polaron's mass, to first order, as α = 6.48 would in a round band. By direction and band, the masses run from about 0.54 to 18 or more, so one mass stands for them only roughly. The polaron's mass counts as no value, since at so strong a coupling it rises steeply with any error in α, and the carrier may trap itself.", "Each band within 0.12 eV of an edge is calculated out to 0.4 Å⁻¹ from it, and interpolated smoothly between the calculated directions. The conductivity mass is from the carriers' mean squared speed in those bands, by Boltzmann's weights. Their kT is set to two fifths of the phonons' energy, so that a parabolic band's current would be carried at that energy.", "For the coupling and the range of masses, a band is taken as a parabola in each direction, which understates α and the polaron's mass where it flattens further out. Where it doesn't reach the phonons' energy, the parabola is fitted where it comes nearest to that, and is rough. In the coupling, a split-off band counts by its Boltzmann factor at 300 K, or is left out if it's over 0.04 eV away and flat in some direction. A polaron's mass is the conductivity mass times the factor that Feynman's whole solution gives for the ellipsoid that best fits its band."]}, "run_times": {"this_property": ["r²SCAN DFPT Γ-point phonons, permittivity and Born charges with their ground state (26 atoms, 32 k-points, further k-points of its own for the field's response): 43 s on 16 vCPUs (AMD EPYC).", "r²SCAN single point with band energies, 2 runs (26 atoms, 32 k-points): 11 s (bands at 56 k-points) and 17 s (bands at 99 k-points) on 16 vCPUs (AMD EPYC).", "r²SCAN single point with band energies, 2 runs (26 atoms, 32 k-points): 12 s (bands at 1 k-point) and 15 s (bands at 10 k-points) on 4 vCPUs (AMD EPYC).", "Together these used 21 vCPU-minutes."]}}